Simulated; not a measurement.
{"property": "core-level binding energies and their shifts (XPS)", "surface": "bare monoclinic HfO₂(-111)", "species": "What this step leaves on the surface.", "step": "Dissociative adsorption, on bare monoclinic HfO₂(-111): Hf(NEtMe)₄ dissociates at its bond to NEtMe", "equation": "Hf(NEtMe)₄ → Hf(NEtMe)₃* + NEtMe*", "notation": "A star marks what is bound to the surface. NEtMe is ethylmethylamido.", "molecules": ["Hf(NEtMe)₄, tetrakis(ethylmethylamido)hafnium (TEMAH)"], "structure_from": "r²SCAN+rVV10 in our DFT code relaxed it, after a search with a learned potential. In that functional the step's energy is -4.24 eV, where a negative one is downhill. That doesn't show that the step occurs, and the product may have lower forms.", "series": ["Core levels after a step on several surfaces: Hf(NEtMe)₄ dissociates at its bond to NEtMe, changing the surface", "Core levels after a step on bare monoclinic HfO₂(-111): M(NEtMe)₄ dissociates at its bond to NEtMe, changing the central atom M", "Core levels after a step on bare monoclinic HfO₂(-111): HfL₄ dissociates at its bond to L, changing the ligand L"], "slab": "The slab was cut from the bulk crystal, with 3 trilayers, of which the lowest is held. Its back is bare and relaxed. Here its cell has 72 O, 37 Hf, 12 C, 4 N and 32 H in all, on 1.31 nm², which makes 0.76 of the added species per nm².", "definition": "A binding energy is the energy that takes one electron out of that atom's core shell, with the other electrons relaxed and the nuclei held, as in the main line of an X-ray photoelectron spectrum (XPS). It counts from the clean face's vacuum level, with the substrate's own lines held where they are on the clean face, as spectra are aligned in practice. A measured spectrum counts from the sample's Fermi level, and so lies several eV lower, so it's the distances between the lines here, the substrate's included, that compare with one. A shift is this line less the other, so that a positive one is a higher binding energy. Its initial-state part is the change in the depth of the shell's Kohn–Sham level without a hole, and its final-state part is the rest, which is negative where the hole is better screened. Satellites, multiplets and vibrations are left out.", "method": "Plane-wave PAW DFT in VASP 6.6.1, in r²SCAN, HSE06 and PBEsol, all on that one structure, with a cutoff of 450 eV, real-space projectors, Gaussian smearing of 0.05 eV, the Γ point, and the Coulomb kernel cut off across the vacuum. The PAW files are O, Hf_sv_GW, C, N_GW and H. Each energy is the difference of two self-consistent total energies, with and without the hole (ΔSCF). The hole is spherical and has no spin, and the rest of the core is frozen. The runs have no spin. The electron leaves the slab. Our own classical correction turns the thin slab, with a hole in every cell, into a thick solid with one hole. It treats the hole as a charge in a layered dielectric (after Komsa and Pasquarello, Phys. Rev. Lett. 110, 095505, 2013), whose permittivity is the slab's own answer to a field in r²SCAN. With a hole the bands' fillings are held, with few or no empty bands, so VASP's warnings of too few bands and of their order are expected. The energy is minimised until a step gains under 3 meV, or for at most 16 steps (twice, if those still gain over 30), in PBEsol from the ground state's orbitals, and then in each other functional from the last one's. That aims at the state which grows out of the ground state, though where the hole pulls an empty level down, electrons can drift into it. Charges are Bader's, from critic2, and count the hole's own. They're only a rough guide to a shift, since a hole makes its atom's basin swell, and the border between two atoms of one element moves easily. So a species' gain of Bader electrons overstates what the hole draws from the slab, most of all where its atom is bonded to the surface. A bond here is a distance within about 0.4 Å of the sum of two covalent radii.", "scale": "The calculation gives only differences, so each functional is made to match one measured line of each element, which no shift depends on: Hf 4f7/2 at 14.2 eV from the Fermi level in hafnium (as given by the X-Ray Data Booklet), with HSE06 made to match r²SCAN on HfCl4 gas instead; N 1s at 405.52 eV in NH3 gas (as given by Jana and Herbert, 2023); C 1s at 290.84 eV in CH4 gas (as given by Wang and Chong, 2025); O 1s at 539.9 eV in H2O gas (as given by Ozaki et al., 2016). ", "known_errors": "Our lab check was on OH, water and small molecules on oxides, half of them on TiO₂. r²SCAN missed 14 measured shifts between two lines of one element in one sample by 0.30 eV on average, or 11% of their mean size (HSE06 by 0.31 eV and PBEsol by 0.29 eV), and by 1.1 at most, and had the right sign in 14 of the 14 of 0.2 eV or more. It missed 4 distances between lines of unlike elements by 0.34 eV on average, or 0.16% (HSE06 by 0.26 eV and PBEsol by 0.53 eV), and by 0.5 at most. That met our own marks. It had no case like this one, with such a species on this sort of substrate, so these values' errors may be larger. A transition metal's own line in a compound is less sure: r²SCAN missed 6 measured shifts of Ti, Cr, Fe and Co between gases by 0.45 eV on average, or 18% (HSE06 by 0.30 eV). The scale of Hf is set in a metallic crystal, and carries over to other materials less well. On such scales r²SCAN's binding energies of gases were off from measurements by -0.1 to +0.1 eV for Sn, -1.2 to -0.3 eV for Ti, -1.1 to -0.3 eV for Cr, +0.3 to +0.4 eV for Fe and +0.2 to +0.9 eV for Co (at most 0.3%), and no other element was tested. A distance between such a line and another element's has that error too, and shifts between like compounds should be surer. On the molecules by which we chose the PAW files, r²SCAN's shifts differed on average from those of all-electron PySCF, whose whole core relaxes, by 0.04 eV for Hf (2%; 3 molecules; 0.25 eV in the final-state part alone), 0.04 eV for N (1%; 8 molecules; 0.02 eV in the final-state part alone), 0.05 eV for C (1%; 10 molecules; 0.03 eV in the final-state part alone) and 0.03 eV for O (2%; 8 molecules; 0.05 eV in the final-state part alone). In tests on a few insulators and semiconductors, a line moved by 0.03 eV on average and 0.16 at most with the holes twice as far apart, at the same coverage (21 holes, in PBEsol); by 0.03 eV on average and 0.10 at most with a thicker slab (9 holes, in PBEsol); by 0.01 eV on average and 0.08 at most with a finer k-mesh (15 holes, in PBEsol); by 0.03 eV on average and 0.13 at most with a cutoff of 600 eV and exact projectors (9 holes, in r²SCAN). Between our thin slabs of one compound, the distance of the substrate's own lines from each other varies by up to about 0.4 eV (0.7 in SrTiO₃). No shift of a surface species from a free molecule was checked against measurements, and such a one also has the error of the face's vacuum level. The lines are for this coverage, and include the field of the species in the other cells. In three PBEsol tests outside metals, a quarter of the coverage moved a line by 0.14 to 0.37 eV, or 14 to 27% of the species' change to the vacuum level. A line also depends on its structure: bonds 0.02 Å shorter moved one molecule's Hf 4f by 0.22 eV.", "not_calculated": "The lines of 2 further sorts of atom in or beside the species.", "substrate": {"about": "Its own lines are of a hole on one atom near the clean slab's middle, which is only 4 Å under its outermost atoms, moved by their initial-state shifts to the mean of that element's atoms there.", "binding_energy_eV": {"Hf 4f7/2": {"r²SCAN": 21.57, "HSE06": 21.54, "PBEsol": 21.24}, "O 1s": {"r²SCAN": 535.48, "HSE06": 535.48, "PBEsol": 535.65}}, "standard_deviation_of_those_atoms'_levels_in_r²SCAN_eV": {"Hf": 0.1, "O": 0.33}, "electronic_permittivity_in_the_slab's_middle_in_r²SCAN": 4.5, "change_of_the_vacuum_level_from_the_clean_face's_in_r²SCAN_eV": -0.88}, "lines": [{"line": "Hf 4f7/2", "atom": "Hf1", "which_is": "Hf in C9H24HfN3, bonded to 3 N, and to 3 O of the surface", "atoms_like_it_with_itself": 1, "bond_lengths_ang": {"N": [2.04, 2.19, 2.2], "surface O": [1.96, 2.27, 2.46]}, "height_over_the_clean_face's_outermost_heavy_atom_ang": 1.1, "binding_energy_eV": {"r²SCAN": 21.18, "HSE06": 21.17, "PBEsol": 20.86}, "shifts": [{"from": "the substrate's own line", "eV": {"r²SCAN": -0.39, "HSE06": -0.37, "PBEsol": -0.38}, "initial-state_part_in_r²SCAN_eV": -0.32, "final-state_part_in_r²SCAN_eV": -0.07}, {"from": "free Hf(NEtMe)4's Hf bonded to 4 N", "eV": {"r²SCAN": 1.04, "HSE06": 1.04, "PBEsol": 1.0}, "initial-state_part_in_r²SCAN_eV": 1.94, "final-state_part_in_r²SCAN_eV": -0.9}], "in_r²SCAN": {"bader_charge_without_and_with_the_hole_e": [2.46, 2.49], "species'_gain_of_bader_electrons_with_the_hole": 0.4, "correction_for_the_hole's_images_already_included_eV": 2.65}}, {"line": "N 1s", "atom": "N2", "which_is": "N in C3H8N, bonded to 2 C, and to Hf of the surface", "atoms_like_it_with_itself": 1, "bond_lengths_ang": {"C": [1.45, 1.46], "surface Hf": [2.07]}, "height_over_the_clean_face's_outermost_heavy_atom_ang": 1.3, "binding_energy_eV": {"r²SCAN": 401.95, "HSE06": 401.94, "PBEsol": 402.17}, "shifts": [{"from": "free Hf(NEtMe)4's N bonded to 2 C and Hf", "eV": {"r²SCAN": -0.8, "HSE06": -0.87, "PBEsol": -0.76}, "initial-state_part_in_r²SCAN_eV": 0.22, "final-state_part_in_r²SCAN_eV": -1.02}], "in_r²SCAN": {"bader_charge_without_and_with_the_hole_e": [-1.27, -1.2], "species'_gain_of_bader_electrons_with_the_hole": 0.29, "correction_for_the_hole's_images_already_included_eV": 2.61}}, {"line": "C 1s", "atom": "C3", "which_is": "C in C9H24HfN3, bonded to 3 H and N", "atoms_like_it_with_itself": 1, "bond_lengths_ang": {"H": [1.09, 1.09, 1.1], "N": [1.46]}, "height_over_the_clean_face's_outermost_heavy_atom_ang": 3.1, "binding_energy_eV": {"r²SCAN": 290.46, "HSE06": 290.46, "PBEsol": 290.44}, "shifts": [{"from": "free Hf(NEtMe)4's C bonded to 3 H and N (the mean of 4 such atoms, at 290.79 eV in r²SCAN, which lie from 290.73 to 290.92)", "eV": {"r²SCAN": -0.33, "HSE06": -0.35, "PBEsol": -0.32}, "initial-state_part_in_r²SCAN_eV": 0.61, "final-state_part_in_r²SCAN_eV": -0.94}], "in_r²SCAN": {"bader_charge_without_and_with_the_hole_e": [0.38, -0.74], "species'_gain_of_bader_electrons_with_the_hole": 0.19, "correction_for_the_hole's_images_already_included_eV": 2.84}}, {"line": "C 1s", "atom": "C4", "which_is": "C in C9H24HfN3, bonded to 3 H and N", "atoms_like_it_with_itself": 2, "bond_lengths_ang": {"H": [1.09, 1.09, 1.1], "N": [1.48]}, "height_over_the_clean_face's_outermost_heavy_atom_ang": 1.9, "binding_energy_eV": {"r²SCAN": 290.74, "HSE06": 290.78, "PBEsol": 290.69}, "shifts": [{"from": "free Hf(NEtMe)4's C bonded to 3 H and N (the mean of 4 such atoms, at 290.79 eV in r²SCAN, which lie from 290.73 to 290.92)", "eV": {"r²SCAN": -0.05, "HSE06": -0.04, "PBEsol": -0.07}, "initial-state_part_in_r²SCAN_eV": 1.03, "final-state_part_in_r²SCAN_eV": -1.08}], "in_r²SCAN": {"bader_charge_without_and_with_the_hole_e": [0.26, -0.81], "species'_gain_of_bader_electrons_with_the_hole": 0.18, "range_of_the_like_atoms'_initial-state_shifts_from_this_one_eV": [0.0, 0.18], "correction_for_the_hole's_images_already_included_eV": 2.68}}, {"line": "N 1s", "atom": "N5", "which_is": "N in C9H24HfN3, bonded to 2 C and Hf, and to Hf of the surface", "atoms_like_it_with_itself": 2, "bond_lengths_ang": {"C": [1.47, 1.48], "Hf": [2.19], "surface Hf": [2.35]}, "height_over_the_clean_face's_outermost_heavy_atom_ang": 1.3, "binding_energy_eV": {"r²SCAN": 403.28, "HSE06": 403.38, "PBEsol": 403.45}, "shifts": [{"from": "free Hf(NEtMe)4's N bonded to 2 C and Hf", "eV": {"r²SCAN": 0.53, "HSE06": 0.57, "PBEsol": 0.51}, "initial-state_part_in_r²SCAN_eV": 1.48, "final-state_part_in_r²SCAN_eV": -0.95}], "in_r²SCAN": {"bader_charge_without_and_with_the_hole_e": [-1.32, -1.22], "species'_gain_of_bader_electrons_with_the_hole": 0.23, "range_of_the_like_atoms'_initial-state_shifts_from_this_one_eV": [0.0, 0.27], "correction_for_the_hole's_images_already_included_eV": 2.63}}, {"line": "N 1s", "atom": "N6", "which_is": "N in C9H24HfN3, bonded to 2 C and Hf", "atoms_like_it_with_itself": 1, "bond_lengths_ang": {"C": [1.46, 1.46], "Hf": [2.04]}, "height_over_the_clean_face's_outermost_heavy_atom_ang": 2.9, "binding_energy_eV": {"r²SCAN": 402.91, "HSE06": 402.94, "PBEsol": 403.1}, "shifts": [{"from": "free Hf(NEtMe)4's N bonded to 2 C and Hf", "eV": {"r²SCAN": 0.16, "HSE06": 0.12, "PBEsol": 0.16}, "initial-state_part_in_r²SCAN_eV": 1.13, "final-state_part_in_r²SCAN_eV": -0.97}], "in_r²SCAN": {"bader_charge_without_and_with_the_hole_e": [-1.29, -1.2], "species'_gain_of_bader_electrons_with_the_hole": 0.23, "correction_for_the_hole's_images_already_included_eV": 2.81}}, {"line": "C 1s", "atom": "C7", "which_is": "C in C9H24HfN3, bonded to 2 H, N and C", "atoms_like_it_with_itself": 3, "bond_lengths_ang": {"H": [1.1, 1.1], "N": [1.46], "C": [1.53]}, "height_over_the_clean_face's_outermost_heavy_atom_ang": 4.1, "binding_energy_eV": {"r²SCAN": 290.99, "HSE06": 291.02, "PBEsol": 291.01}, "shifts": [{"from": "free Hf(NEtMe)4's C bonded to 2 H, N and C", "eV": {"r²SCAN": 0.17, "HSE06": 0.17, "PBEsol": 0.18}, "initial-state_part_in_r²SCAN_eV": 1.11, "final-state_part_in_r²SCAN_eV": -0.94}], "in_r²SCAN": {"bader_charge_without_and_with_the_hole_e": [0.41, -0.74], "species'_gain_of_bader_electrons_with_the_hole": 0.21, "range_of_the_like_atoms'_initial-state_shifts_from_this_one_eV": [-0.05, 0.2], "correction_for_the_hole's_images_already_included_eV": 2.96}}, {"line": "C 1s", "atom": "C8", "which_is": "C in C9H24HfN3, bonded to 3 H and C", "atoms_like_it_with_itself": 2, "bond_lengths_ang": {"H": [1.09, 1.09, 1.09], "C": [1.53]}, "height_over_the_clean_face's_outermost_heavy_atom_ang": 4.8, "binding_energy_eV": {"r²SCAN": 290.26, "HSE06": 290.27, "PBEsol": 290.28}, "shifts": [{"from": "free Hf(NEtMe)4's C bonded to 3 H and C", "eV": {"r²SCAN": 0.16, "HSE06": 0.16, "PBEsol": 0.18}, "initial-state_part_in_r²SCAN_eV": 0.99, "final-state_part_in_r²SCAN_eV": -0.83}], "in_r²SCAN": {"bader_charge_without_and_with_the_hole_e": [0.05, -1.09], "species'_gain_of_bader_electrons_with_the_hole": 0.19, "correction_for_the_hole's_images_already_included_eV": 3.07}}, {"line": "C 1s", "atom": "C9", "which_is": "C in C9H24HfN3, bonded to 3 H and C", "atoms_like_it_with_itself": 1, "bond_lengths_ang": {"H": [1.09, 1.09, 1.09], "C": [1.52]}, "height_over_the_clean_face's_outermost_heavy_atom_ang": 1.6, "binding_energy_eV": {"r²SCAN": 290.16, "HSE06": 290.19, "PBEsol": 290.12}, "shifts": [{"from": "free Hf(NEtMe)4's C bonded to 3 H and C", "eV": {"r²SCAN": 0.06, "HSE06": 0.08, "PBEsol": 0.01}, "initial-state_part_in_r²SCAN_eV": 1.36, "final-state_part_in_r²SCAN_eV": -1.3}], "in_r²SCAN": {"bader_charge_without_and_with_the_hole_e": [-0.07, -1.12], "species'_gain_of_bader_electrons_with_the_hole": 0.14, "correction_for_the_hole's_images_already_included_eV": 2.66}}, {"line": "C 1s", "atom": "C10", "which_is": "C in C3H8N, bonded to 3 H and N", "atoms_like_it_with_itself": 1, "bond_lengths_ang": {"H": [1.09, 1.1, 1.1], "N": [1.45]}, "height_over_the_clean_face's_outermost_heavy_atom_ang": 2.0, "binding_energy_eV": {"r²SCAN": 290.1, "HSE06": 290.1, "PBEsol": 290.1}, "shifts": [{"from": "free Hf(NEtMe)4's C bonded to 3 H and N (the mean of 4 such atoms, at 290.79 eV in r²SCAN, which lie from 290.73 to 290.92)", "eV": {"r²SCAN": -0.69, "HSE06": -0.72, "PBEsol": -0.66}, "initial-state_part_in_r²SCAN_eV": 0.35, "final-state_part_in_r²SCAN_eV": -1.04}], "in_r²SCAN": {"bader_charge_without_and_with_the_hole_e": [0.39, -0.74], "species'_gain_of_bader_electrons_with_the_hole": 0.2, "correction_for_the_hole's_images_already_included_eV": 2.68}}, {"line": "O 1s", "atom": "O11", "which_is": "surface O bonded to 3 Hf, and to Hf of the species", "atoms_like_it_with_itself": 2, "bond_lengths_ang": {"Hf": [2.22, 2.27, 2.36], "species Hf": [2.27]}, "height_over_the_clean_face's_outermost_heavy_atom_ang": -0.5, "binding_energy_eV": {"r²SCAN": 535.5, "HSE06": 535.5, "PBEsol": 535.65}, "shifts": [{"from": "the substrate's own line", "eV": {"r²SCAN": 0.01, "HSE06": 0.02, "PBEsol": 0.0}, "initial-state_part_in_r²SCAN_eV": 0.12, "final-state_part_in_r²SCAN_eV": -0.11}], "in_r²SCAN": {"bader_charge_without_and_with_the_hole_e": [-1.37, -0.84], "correction_for_the_hole's_images_already_included_eV": 2.51}}, {"line": "Hf 4f7/2", "atom": "Hf12", "which_is": "surface Hf bonded to 6 O, and to N of the species", "atoms_like_it_with_itself": 3, "bond_lengths_ang": {"O": [2.05, 2.07, 2.1, 2.2, 2.22, 2.24], "species N": [2.35]}, "height_over_the_clean_face's_outermost_heavy_atom_ang": -1.0, "binding_energy_eV": {"r²SCAN": 21.55, "HSE06": 21.54, "PBEsol": 21.21}, "shifts": [{"from": "the substrate's own line", "eV": {"r²SCAN": -0.02, "HSE06": 0.0, "PBEsol": -0.03}, "initial-state_part_in_r²SCAN_eV": 0.01, "final-state_part_in_r²SCAN_eV": -0.03}], "in_r²SCAN": {"bader_charge_without_and_with_the_hole_e": [2.61, 2.73], "range_of_the_like_atoms'_initial-state_shifts_from_this_one_eV": [-0.27, 0.02], "correction_for_the_hole's_images_already_included_eV": 2.46}}, {"line": "O 1s", "atom": "O13", "which_is": "surface O bonded to 2 Hf, and to Hf of the species", "atoms_like_it_with_itself": 1, "bond_lengths_ang": {"Hf": [2.08, 2.21], "species Hf": [1.96]}, "height_over_the_clean_face's_outermost_heavy_atom_ang": 0.0, "binding_energy_eV": {"r²SCAN": 535.39, "HSE06": 535.39, "PBEsol": 535.56}, "shifts": [{"from": "the substrate's own line", "eV": {"r²SCAN": -0.09, "HSE06": -0.09, "PBEsol": -0.09}, "initial-state_part_in_r²SCAN_eV": -0.18, "final-state_part_in_r²SCAN_eV": 0.09}], "in_r²SCAN": {"bader_charge_without_and_with_the_hole_e": [-1.26, -0.77], "correction_for_the_hole's_images_already_included_eV": 2.53}}], "agreement_of_the_functionals": {"shifts_whose_sign_they_agree_on": 9, "shifts_whose_sign_they_disagree_on": 0, "other_shifts_within_0.1_eV_of_zero_in_one_or_more": 5, "their_mean_span": "0.04 eV, or 12% of the shifts' mean size"}, "clean_face's_top_atoms'_binding_energies_in_r²SCAN_eV": ["O bonded to 2 Hf, 0.0 Å deep: 534.35", "Hf bonded to 6 O, 1.4 Å deep: 21.67", "O bonded to 3 Hf, 0.5 Å deep: 535.17", "Hf bonded to 7 O, 1.4 Å deep: 21.33", "O bonded to 4 Hf, 2.2 Å deep: 535.37", "O bonded to 3 Hf, 1.0 Å deep: 535.04", "O bonded to 3 Hf, 2.5 Å deep: 535.28"], "structure": {"about": "In Å, with z along the outward normal. The atoms with lines are numbered, and the rest of the species and the slab's nearest atoms follow.", "cell_ang": [[11.87, 0.0, 0.0], [-4.945, 11.033, 0.0], [0.0, 0.0, 25.0]], "atoms": ["Hf1 0.00 0.00 0.00", "N2 5.40 1.76 0.13", "C3 2.25 0.74 1.95", "C4 -2.24 -1.83 0.77", "N5 -0.91 -1.99 0.16", "N6 1.04 -0.05 1.76", "C7 0.58 -0.63 3.02", "C8 1.52 -1.65 3.64", "C9 1.20 -3.40 0.50", "C10 5.57 0.54 0.89", "O11 -1.60 0.10 -1.61", "Hf12 -1.20 -2.00 -2.18", "O13 1.12 1.18 -1.10", "C 4.66 3.44 1.81", "C 5.79 2.92 0.93", "H 3.81 3.73 1.19", "H 4.32 2.67 2.51", "H 4.99 4.30 2.40", "H 6.66 2.66 1.56", "H 6.14 3.72 0.27", "H 6.61 0.17 0.88", "H 5.29 0.68 1.94", "H 4.93 -0.26 0.51", "H 2.46 -1.20 3.96", "H 1.76 -2.45 2.94", "H 1.05 -2.10 4.53", "H -0.40 -1.10 2.86", "H 0.42 0.17 3.75", "H 2.08 1.55 2.67", "H 2.58 1.19 1.01", "H 3.08 0.14 2.32", "C -0.53 2.91 2.52", "C -0.33 2.95 1.01", "N -1.07 1.91 0.25", "C -2.50 2.00 0.57", "H -0.35 1.90 2.90", "H -1.54 3.22 2.81", "H 0.17 3.59 3.00", "H -0.65 3.94 0.64", "H 0.73 2.85 0.77", "H -3.09 1.33 -0.06", "H -2.88 3.02 0.42", "H -2.72 1.70 1.60", "C -0.28 -3.16 0.80", "H 1.31 -4.03 -0.39", "H 1.63 -4.01 1.30", "H 1.77 -2.48 0.45", "H -0.40 -3.05 1.88", "H -0.85 -4.06 0.54", "H -2.18 -1.65 1.86", "H -2.86 -2.73 0.62", "H -2.80 -1.00 0.33", "O -2.40 -3.56 -1.61", "Hf 5.14 1.80 -1.93", "O 0.03 -3.67 -2.31", "Hf 2.15 0.31 -2.68", "O -1.07 -2.17 -4.27", "O 0.34 -6.12 -1.17", "O -3.16 -1.44 -3.01", "Hf -0.61 2.21 -2.03", "O 0.91 -1.29 -1.89", "Hf -3.62 0.57 -2.56", "O 3.91 0.12 -1.62", "Hf 1.97 -3.10 -2.55", "O -1.70 4.03 -1.64", "O -2.43 -7.08 -1.65", "O 0.39 1.20 -3.56", "O -2.34 2.12 -3.23", "O 0.73 3.73 -2.05", "Hf -6.78 -1.65 -2.03", "O 3.09 2.23 -2.98", "O 3.87 -3.49 -1.69", "O -4.69 2.36 -2.30", "O -5.48 0.01 -2.06", "Hf -1.24 -5.35 -2.09", "O -5.27 -2.52 -1.13"]}, "run_times": ["the ground state of a slab in VASP, in PBEsol and then r²SCAN and then HSE06, with its answer to a field (157 atoms): 6,378 s on 16 vCPUs (AMD EPYC).", "a core hole of a slab in VASP, in PBEsol and then r²SCAN and then HSE06, 13 runs (157 atoms): 1,965 to 3,798 s each on 16 vCPUs (AMD EPYC, Intel Xeon)."]}